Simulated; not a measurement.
{"formula": "C9H4MnN2O4", "space_group": "P2_1/c", "property": "electric field gradients and quadrupole couplings", "method": {"name": "r²SCAN+rVV10", "program": "dft", "known_error": "In our tests on 74 crystals, none a known magnet or with a U, 83 quadrupole couplings lay typically 10% from the measured ones, but small ones can be far off, and in four salts with nearly degenerate d orbitals Fe's Mössbauer splittings were mostly 1.6 to 3 times too large."}, "notes": ["The gradients are for atoms at rest. Vzz is the tensor's principal value of largest size. A coupling is the size of eQVzz/h, for the isotope's tabulated quadrupole moment Q (Stone, IAEA, INDC(NDS)-0833, 2021). A site's number counts its element's sites in the structure's order.", "The gradients are those of the magnetic state, whose order, uneven filling of the orbitals or slight distortion can give a site a gradient or an asymmetry that the structure's symmetry forbids. Where it makes a site's atoms differ, the largest is given. An NQR line leaves out the hyperfine field of that order, which would split it.", "Our tests had no ²H, and no ¹⁴N in a molecule. Where water or a CH₃, NH₃ or NH₄ group turns, a measured coupling is an average, and can be far smaller.", "The remaining notes are on the crystal's structure and ground state.", "Without a U, the gap in r²SCAN+rVV10 of a compound with moments on an open d shell can be several times too narrow.", "r²SCAN+rVV10 can choose the wrong magnetic order, or give one to a crystal that really has none."], "caution": "Some of these results are doubtful; see the notes after them.", "structure": {"cell": {"a": 10.19, "b": 5.897, "c": 15.686, "beta": 122.75}, "sites": [["Mn", "4e", 0.0777, 0.2149, 0.3335], ["C", "4e", 0.142, 0.6034, 0.4787], ["C", "4e", 0.1853, 0.0726, 0.7017], ["C", "4e", 0.2506, 0.6381, 0.8086], ["C", "4e", 0.3463, 0.015, 0.7879], ["C", "4e", 0.3582, 0.0822, 0.0458], ["C", "4e", 0.3756, 0.689, 0.3431], ["C", "4e", 0.3882, 0.6183, 0.6026], ["C", "4e", 0.4649, 0.1696, 0.8135], ["C", "4e", 0.4765, 0.2386, 0.0735], ["O", "4e", 0.0763, 0.4165, 0.2212], ["O", "4e", 0.1386, 0.6347, 0.7162], ["O", "4e", 0.1607, 0.1098, 0.6168], ["O", "4e", 0.263, 0.4969, 0.8732], ["N", "4e", 0.2019, 0.0856, 0.9679], ["N", "4e", 0.2483, 0.7307, 0.5572], ["H", "4e", 0.0216, 0.6556, 0.4312], ["H", "4e", 0.2249, 0.6176, 0.0791], ["H", "4e", 0.4421, 0.1756, 0.2703], ["H", "4e", 0.4539, 0.1038, 0.5327]], "relaxed_in": "r²SCAN+rVV10", "starting_structure": "a measured one from the Crystallography Open Database"}, "values": {"sites": {"Mn": {"Vzz_1e21_V_per_m2": 4.73, "asymmetry": 0.72, "Vzz_axis": "at 88° to its shortest bond (to O)", "isotope": "55Mn", "quadrupole_coupling_size_MHz": 37.7, "highest_NQR_line_MHz": 10.5}, "C1": {"Vzz_1e21_V_per_m2": -3.11, "asymmetry": 0.62}, "C2": {"Vzz_1e21_V_per_m2": 3.92, "asymmetry": 0.51}, "C3": {"Vzz_1e21_V_per_m2": 3.68, "asymmetry": 0.44}, "C4": {"Vzz_1e21_V_per_m2": 2.08, "asymmetry": 0.36}, "C5": {"Vzz_1e21_V_per_m2": -2.28, "asymmetry": 0.28}, "C6": {"Vzz_1e21_V_per_m2": 1.7, "asymmetry": 0.55}, "C7": {"Vzz_1e21_V_per_m2": -2.64, "asymmetry": 0.12}, "C8": {"Vzz_1e21_V_per_m2": 2.21, "asymmetry": 0.22}, "C9": {"Vzz_1e21_V_per_m2": 3.12, "asymmetry": 0.2}, "O1": {"Vzz_1e21_V_per_m2": -12.7, "asymmetry": 0.8, "isotope": "17O", "quadrupole_coupling_size_MHz": 7.86, "highest_NQR_line_MHz": 2.15}, "O2": {"Vzz_1e21_V_per_m2": -13.6, "asymmetry": 0.58, "isotope": "17O", "quadrupole_coupling_size_MHz": 8.41, "highest_NQR_line_MHz": 2.38}, "O3": {"Vzz_1e21_V_per_m2": -14.3, "asymmetry": 0.14, "isotope": "17O", "quadrupole_coupling_size_MHz": 8.87, "highest_NQR_line_MHz": 2.65}, "O4": {"Vzz_1e21_V_per_m2": -11.5, "asymmetry": 0.74, "isotope": "17O", "quadrupole_coupling_size_MHz": 7.12, "highest_NQR_line_MHz": 1.97}, "N1": {"Vzz_1e21_V_per_m2": -4.82, "asymmetry": 0.77, "isotope": "14N", "quadrupole_coupling_size_MHz": 2.38, "highest_NQR_line_MHz": 2.25}, "N2": {"Vzz_1e21_V_per_m2": -4.42, "asymmetry": 0.63, "isotope": "14N", "quadrupole_coupling_size_MHz": 2.19, "highest_NQR_line_MHz": 1.98}, "H1": {"Vzz_1e21_V_per_m2": 2.7, "asymmetry": 0.06, "isotope": "2H", "quadrupole_coupling_size_MHz": 0.186, "highest_NQR_line_MHz": 0.143}, "H2": {"Vzz_1e21_V_per_m2": 2.67, "asymmetry": 0.16, "isotope": "2H", "quadrupole_coupling_size_MHz": 0.184, "highest_NQR_line_MHz": 0.146}, "H3": {"Vzz_1e21_V_per_m2": 2.84, "asymmetry": 0.07, "isotope": "2H", "quadrupole_coupling_size_MHz": 0.197, "highest_NQR_line_MHz": 0.151}, "H4": {"Vzz_1e21_V_per_m2": 2.84, "asymmetry": 0.04, "isotope": "2H", "quadrupole_coupling_size_MHz": 0.196, "highest_NQR_line_MHz": 0.149}}}, "ground_state": {"method": "r²SCAN+rVV10", "program": "dft", "energy_above_hull_meV_per_atom": 172, "magnetic_order": "antiferromagnetic"}, "notes_on_the_results": {"notes": ["By Löwdin's projections, Mn's d orbitals hold 5.23 electrons, and dxy + dx²−y² − (dxz + dyz)/2 − dz² is +0.02, with z along the axis of Vzz. These counts move charge from anions to cations, so they compare only between sites with like neighbours, and to about 0.03 electron. A positive imbalance makes Vzz more positive, but uneven p orbitals, which aren't counted, often outweigh it.", "Where the asymmetry is near 1, Vzz's sign and axis say little."]}, "run_times": {"this_property": ["r²SCAN+rVV10 single point with electric field gradients (80 atoms, 60 k-points, spin-polarised): 3.2 min on 16 vCPUs (AMD EPYC).", "r²SCAN+rVV10 single point (80 atoms, 60 k-points, spin-polarised): 4.2 min on 16 vCPUs (AMD EPYC).", "Together these used 2.0 vCPU-hours."]}}